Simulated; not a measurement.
{"formula": "CsLaHgTe3", "space_group": "Cmcm", "property": "electric field gradients and quadrupole couplings", "method": {"name": "r²SCAN+rVV10", "program": "dft", "known_error": "These runs use's own PAW data, which differ from the ground state's."}, "notes": ["The gradients are for atoms at rest. Vzz is the tensor's principal value of largest size. A coupling is the size of eQVzz/h, for the isotope's tabulated quadrupole moment Q (Stone, IAEA, INDC(NDS)-0833, 2021). A site's number counts its element's sites in the structure's order.", "Spin–orbit coupling is left out, which can move the gradients at and beside Hg and Te. In our tests it moved some heavy elements' by next to nothing, and Bi's in Bi₂Se₃ by over half.", "We haven't compared a gradient at Hg with measurement, so the known error doesn't cover it.", "The remaining notes are on the crystal's structure and ground state.", "The gap in r²SCAN+rVV10 is typically 20 to 30% too narrow, by our tests.", "With spin–orbit coupling a gap in r²SCAN+rVV10 is usually too narrow, so it needn't be nearer the real one than the gap without."], "caution": "Some of these results are doubtful; see the notes after them.", "values": {"sites": {"Cs": {"Vzz_1e21_V_per_m2": 1.46, "asymmetry": 0.5, "isotope": "133Cs", "quadrupole_coupling_size_MHz": 0.121, "highest_NQR_line_MHz": 0.025}, "La": {"Vzz_1e21_V_per_m2": 4.39, "asymmetry": 0.15, "isotope": "139La", "quadrupole_coupling_size_MHz": 21.9, "highest_NQR_line_MHz": 4.68}, "Hg": {"Vzz_1e21_V_per_m2": -14.7, "asymmetry": 0.36, "Vzz_axis": "along c", "isotope": "201Hg", "quadrupole_coupling_size_MHz": 138, "highest_NQR_line_MHz": 70.5}, "Te1": {"Vzz_1e21_V_per_m2": -25.1, "asymmetry": 0.81}, "Te2": {"Vzz_1e21_V_per_m2": 40.4, "asymmetry": 0.0}}}, "structure": {"cell": {"a": 4.643, "b": 16.595, "c": 12.112}, "sites": [["Cs", "4c", 0, 0.252, 0.25], ["La", "4a", 0, 0, 0], ["Hg", "4c", 0, 0.5428, 0.25], ["Te", "4c", 0, 0.9339, 0.25], ["Te", "8f", 0, 0.3691, 0.5523]], "relaxed_in": "r²SCAN+rVV10", "starting_structure": "a calculated one from the Open Quantum Materials Database"}, "ground_state": {"method": "r²SCAN+rVV10", "program": "dft", "energy_above_hull_meV_per_atom": 0, "magnetic_order": "none"}, "notes_on_the_results": {"notes": ["Where the asymmetry is near 1, Vzz's sign and axis say little."]}, "run_times": {"this_property": ["r²SCAN+rVV10 single point with electric field gradients (12 atoms, 96 k-points): 34 s on 4 vCPUs (Intel Xeon)."]}}